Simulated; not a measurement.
{"formula": "TiRuPtCu", "space_group": "Pmmm", "property": "magnetic ground state among collinear orders", "method": {"name": "r²SCAN", "program": "dft", "known_error": "On metals with no moment on V to Ni or in an f shell in our tests, it told rightly whether a magnet has a net moment or is an antiferromagnet in 4 of 7, gave moments to 7 of 18 that have no magnetic order, and made weak magnets' moments several times too large. Its competing phases and elements may have used any of our builds. Put on one zero, their energies agreed within 0.13 meV per atom in nine of ten, but about one magnetic run in fifty ended in another state."}, "notes": ["The moments are spins alone, and a site's is that within a sphere whose radius is about 0.4 of its atom's shortest bond.", "The values with spin–orbit coupling rest on a further run, with no atom moved and the spins started along c. All the others leave it out.", "The magnetic orders were compared without spin–orbit coupling, which is strong on Ru, and can change which is lowest."], "caution": "Some of these results are doubtful; see the notes after them.", "values": {"magnetic_order": "ferromagnetic", "kind_of_order_is_decided_in_this_method": true, "net_moment_μB_per_formula_unit": 0.48, "magnetisation_T": 0.1, "site_moments_μB": {"Ti": -0.1, "Ru": 0.45, "Pt": 0.07, "Cu": 0.08}, "spin_polarisation_at_fermi_level_percent": -44, "with_spin_orbit": {"sizes_of_spin_moments_μB": {"Ru": 0.44}, "net_spin_moment_μB_per_formula_unit": 0.47}, "without_it_on_the_same_k_points": {"sizes_of_spin_moments_μB": {"Ru": 0.45}, "net_spin_moment_μB_per_formula_unit": 0.48}, "list_of_orders": [{"order": "parallel spins", "energy_meV_per_magnetic_atom": 0}, {"order": "no moments", "energy_meV_per_magnetic_atom": 7.8}]}, "structure": {"cell": {"a": 3.51, "b": 3.868, "c": 4.065}, "sites": [["Ti", "1a", 0, 0, 0], ["Ru", "1f", 0.5, 0.5, 0], ["Pt", "1d", 0.5, 0, 0.5], ["Cu", "1g", 0, 0.5, 0.5]], "relaxed_in": "r²SCAN", "starting_structure": "a calculated one from the Alexandria database"}, "ground_state": {"method": "r²SCAN", "program": "dft", "energy_above_hull_meV_per_atom": 94}, "notes_on_the_results": {"notes": ["By their coarse meshes of k-points, the list's energies can be several meV off.", "The polarisation is averaged over about 0.1 eV, and is negative since it favours the minority spin.", "DFT often gives a metal weak moments that the real one lacks, so this one's may not be real.", "This is the lowest state found from 11 collinear starts. The list's distances and energies, per Ru, are from rougher runs with fewer k-points, on the structure relaxed from parallel spins. With the two compared states relaxed and with the full k-points, the best other state lies 8.0 meV per Ru higher."]}}